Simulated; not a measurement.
{"formula": "LaGdCu2O2Se2", "space_group": "P4mm", "property": "Bader charges", "method": {"name": "r²SCAN, with Bader's analysis of the density", "program": "our DFT code", "known_error": "In our tests on over 100 crystals, our DFT code's and VASP's mean charges of an element differed by 0.01 e in the median, and by about 0.3 e at most, in perchlorates, where our DFT code's match a calculation with all the electrons."}, "notes": ["A Bader charge is not an oxidation state: in a salt it's usually smaller, and in an alloy it also counts how the atoms share the space.", "Our own script averages the atoms' charges, and gives any maximum of the density on a bond between two like atoms of a non-metal or metalloid to those atoms.", "The remaining notes are on the crystal's structure and ground state.", "r²SCAN binds monovalent Cu in oxides too weakly against divalent Cu and the metal, by about 0.1 eV for each Cu atom in our test against measurement. So it makes Cu₂O unstable against CuO and Cu, though the real one is stable.", "The gap in r²SCAN is typically 20 to 30% too narrow, by our tests.", "r²SCAN can choose the wrong magnetic order, or give one to a crystal that really has none."], "structure": {"cell": {"a": 3.984, "c": 8.78}, "sites": [["La", "1a", 0, 0, 0], ["Gd", "1b", 0.5, 0.5, 0.2726], ["Cu", "2c", 0.5, 0, 0.6335], ["O", "2c", 0.5, 0, 0.1459], ["Se", "1a", 0, 0, 0.4628], ["Se", "1b", 0.5, 0.5, 0.8076]], "relaxed_in": "r²SCAN", "starting_structure": "a calculated one from the Open Quantum Materials Database"}, "values": {"mean_charges_e": {"La": 2.02, "Gd": 2.07, "Cu": 0.35, "O": -1.35, "Se": -1.05}, "mean_basin_volumes_Å3": {"La": 19.0, "Gd": 15.8, "Cu": 13.5, "O": 12.7, "Se": 26.0}}, "ground_state": {"method": "r²SCAN", "program": "our DFT code", "energy_above_hull_meV_per_atom": 7, "magnetic_order": "antiferromagnetic"}, "run_times": {"this_property": ["Our DFT code, r²SCAN single point with Bader charges (16 atoms, 150 k-points, spin-polarised): 4.7 min on 4 vCPUs (Intel Xeon)."]}}